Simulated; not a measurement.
{"formula": "CaLaCuGa", "space_group": "F-43m", "property": "orbital make-up of the electronic states", "method": {"name": "r²SCAN, with Löwdin's projections of the states", "program": "our DFT code", "known_error": "In our tests on 61 crystals, our DFT code and VASP agreed within 0.05 eV on a centre and 1 point on a share nine times in ten, but another choice of orbitals often changes a share by 10 to 60% of itself, and typically moves a centre by 0.1 eV, or by 0.3 for an early metal's d and 0.7 for a metal's p."}, "notes": ["Our DFT code projects the states on free atoms' orbitals, made orthogonal by Löwdin's method, and our own script averages over energy, so counts and shares are approximate.", "A shell's centre is the mean energy of the middle 80% of its filled states, over all its element's atoms, and its marks are the means around their 10% and 90% points. Its count includes its share of the bonds, so a formally empty shell has one too.", "Energies are from the Fermi level, and states are counted down to −12 eV, or −17 for La 5d, Ga 4s and Ga 4p. A shell may have gaps between its marks, so its centre is a mean and needn't be a level. Weight in a distant band can pull a mark far out, and the centre too.", "Densities of states are of both spins, and are converged to about 5%, except beside narrow peaks and in dips. Those at the Fermi level are averaged over about 0.1 eV, so beside a steep edge they take in its tail.", "The rest of the states lies in shells that aren't named, such as most elements' outer s, or in no orbital, as between the atoms. Most metals' empty p shells aren't projected on, so their neighbours' counts and shares take in part of that weight.", "The empty d shell of Ca is projected on for the shares, and not for the counts.", "The d shells of Ca and La are wide enough to take in part of the neighbours' states, so their weight in the filled states and at the Fermi level can be too high.", "The f shell of La is empty in the free atom, so its count is mixed in from other states, and its weight in the filled states and at the Fermi level depends much on the projection."], "values": {"filled_shells": {"La 5d": {"electrons_per_atom": 2.5, "centre_eV": -1.75, "lower_mark_eV": -4.7, "upper_mark_eV": -0.3}, "La 4f": {"electrons_per_atom": 0.2, "centre_eV": -1.06, "lower_mark_eV": -3.1, "upper_mark_eV": -0.1}, "Cu 3d": {"electrons_per_atom": 9.8, "centre_eV": -2.62, "lower_mark_eV": -2.8, "upper_mark_eV": -2.4}, "Ga 4s": {"electrons_per_atom": 1.4, "centre_eV": -5.85, "lower_mark_eV": -6.4, "upper_mark_eV": -3.9}, "Ga 4p": {"electrons_per_atom": 2.6, "centre_eV": -1.22, "lower_mark_eV": -3.2, "upper_mark_eV": -0.2}}, "states_at_the_fermi_level_per_eV_per_atom": 0.73, "mean_states_per_eV_per_atom_in_ranges_from_the_fermi_level": {"−1.5 to 0 eV": 0.73, "−0.3 to 0 eV": 0.69, "0 to 0.3 eV": 0.51, "0 to 1.5 eV": 0.57}, "shares_at_the_fermi_level_percent": {"Ga 4p": 41, "La 5d": 25, "Ca 3d": 13, "Cu 3d": 5, "La 4f": 5, "Ga 4s": 1, "the rest": 11}, "states_at_the_fermi_level_per_eV_per_atom_of_its_element": {"Ca 3d": 0.38, "La 5d": 0.73, "La 4f": 0.14, "Cu 3d": 0.15, "Ga 4s": 0.028, "Ga 4p": 1.19}}, "structure": {"cell": {"a": 7.323}, "sites": [["Ca", "4a", 0, 0, 0], ["La", "4b", 0.5, 0.5, 0.5], ["Cu", "4c", 0.25, 0.25, 0.25], ["Ga", "4d", 0.75, 0.75, 0.75]], "relaxed_in": "r²SCAN", "starting_structure": "a calculated one from the Alexandria database"}, "ground_state": {"method": "r²SCAN", "program": "our DFT code", "energy_above_hull_meV_per_atom": 70, "magnetic_order": "none"}, "notes_on_the_results": {"notes": ["Within 1.5 eV of the Fermi level the density of states, per eV and atom and averaged over about 0.1 eV, is highest (0.95) at −0.55 eV. It stays above half of that from −1.48 to +0.18 eV. Within 1.5 eV of the Fermi level it is lowest (0.27) at +0.45 eV."]}, "run_times": {"this_property": ["Our DFT code, r²SCAN single point with density of states, 2 runs (4 atoms, 9×9×9 k-mesh, 16×16×16 k-mesh for the density of states): 17 s each on 4 vCPUs (AMD EPYC).", "Of these, the runs added for the analysis of the shells (methods run: r²SCAN) used 68 vCPU-seconds.", "Of these, the runs added for the analysis of the Fermi level (methods run: r²SCAN) used 68 vCPU-seconds.", "A calculation may also rest on runs that weren't added for it."]}}